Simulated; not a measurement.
{"step": "cyclo[C(CH2CH3)(SiI3)CHCHCHCH]* → cyclo[C(CH2CH3)(SiI2)CHCHCHCH]* + I*", "face": "δ-Ni₂Si(100)", "about": "Part of a network of reactions for the thermal atomic layer deposition of Ni2Si on itself. The slab was cut from the crystal at rev-vdW-DF2's lattice (a = 5.016, b = 3.715, c = 7.040 Å), and is 6.9 Å thick, with its lowest 44% of atoms held and Ni outermost. In rev-vdW-DF2 it had the lowest surface energy, by only 1 to 3%, of 57 endings of 9 low-index faces that aren't polar, each in its smallest cell, at chemical potentials midway between those of the film's equilibria with its two neighbouring solids. In rev-vdW-DF2's tests of this slab with Cl, CO and an adatom, a finer k-mesh than the energies' moved an energy of adsorption by up to 0.007 eV (0.5%), a wider cell (where the site was the same) by 0.009 eV (0.7%), and more held layers by 0.07 eV (5.0%), where the percentages are of those energies' mean size. The film is taken to be this form of the crystal, though it may grow in another, or be amorphous.", "method": "Plane-wave PAW DFT in our DFT code. rev-vdW-DF2 made the structures and vibrations, from starts that learned potentials proposed, and r²SCAN+rVV10, optB88-vdW and RPBE are single points on those structures. optB88-vdW is close kin to rev-vdW-DF2, so their agreement shows little, and RPBE has no dispersion, so it binds large fragments too weakly. A star marks what is adsorbed. Each fragment is alone in its cell on a clean face, where a film that grows is crowded and rough. Energies are electronic, with no zero-point energy unless they say so. The slab is Ni72Si36, with its lowest 48 atoms held, in a cell of 1.57 nm² by 25 Å, with a dipole correction. Its k-mesh is 2×2 shifted for structures and 2×2 shifted for energies, which are extrapolated from a Gaussian smearing of 0.2 eV. Each energy had a search for lower electronic states. rev-vdW-DF2's also tested for a magnet, and the other methods have spin only where it found one. Wavenumbers are with the slab held still, so by the reduced mass the stretch of a bond to one of its atoms is too low, by up to about half where that atom is much the lighter. Reactants and products are each at their lowest found, and apart, from runs that aren't among those timed here. For a metal complex that any cycle doses, a whole silane, H2, O2, O3 and N2O, that is only among the forms in which it lands from the gas. Free molecules and solids were relaxed in rev-vdW-DF2 too, in cells and meshes of their own, and each method has one cutoff for them and the slab. Atoms count as bonded within 1.22 times the sum of their covalent radii plus 0.1 Å, and hollows of different stacking aren't told apart.", "search": "The learned potential PET-MAD began 18 scans and 40 guesses with the bonds half made, and refined the lowest, which it also tried at 24 other places. Another learned potential climbed from 32 copies of the lowest tops. DFT tried 2 of the lowest paths, and a lower one may exist. Moves between sites and conformers are taken to be faster than the step. One calculator jumped between all these structures, which is the likely cause of any warning on its trajectory's energy.", "known_errors": ["Against 15 barriers of small molecules on Ru, Rh, Ir and NiAl, derived from measurements (three are those of functionals that match molecular beams, one of them RPBE), the mean absolute error was 0.41 eV (46% of the mean size) in rev-vdW-DF2, 0.50 (55%) in r²SCAN+rVV10, 0.35 (39%) in optB88-vdW and 0.16 (18%) in RPBE. On average rev-vdW-DF2 put the 7 from the gas 0.56 eV (77%) too low, the 5 splittings on the surface 0.29 eV (31%) too low and the 3 recombinations 0.28 eV (22%) too high. In rev-vdW-DF2, 29 differences between them of over 0.2 eV (0.87 on average) were 58% off, and 86% had the right sign. So rev-vdW-DF2 missed our pass mark (0.2 eV and 25%, with differences under 50% off and 85% right in sign). RPBE met it. Trends between faces are barely tested. No measured case had a halogen, a precursor or a large ligand, or was on Mo or a silicide.", "A random 162 steps were searched again on PET-MAD alone, about three times as hard and from another seed. In rev-vdW-DF2 its top was over 0.1 eV lower (about 14% of a typical barrier) in 24, and that much higher in 11. Only 10 of the lower ones were converged saddles that lead to the products, and those were at most 0.5 eV lower.", "As a test of the program alone, VASP made r²SCAN+rVV10 single points on the same structures for 1099 steps of smaller fragments without spin. Its barriers differed from our DFT code's by a mean 0.004 eV (0.6% of their mean size), and by at most 0.03."], "outcome": "The top is a saddle that was converged on DFT's forces, with a negative curvature along its mode. DFT relaxations from its two sides gave the structures before and after it. Those could stop at 0.05 eV/Å, so either may be a shelf and no true minimum.", "top_above_the_reactants_eV": {"rev-vdW-DF2": 0.31, "r²SCAN+rVV10": 0.42, "optB88-vdW": 0.34, "RPBE": 0.73, "range": "0.42 eV, 93% of their mean size (0.11 eV without RPBE)"}, "top_above_the_free_molecule_eV": {"rev-vdW-DF2": -1.76, "r²SCAN+rVV10": -1.92, "optB88-vdW": -1.7, "RPBE": 0.36, "range": "2.28 eV, 159% of their mean size (0.22 eV without RPBE)", "signs": "differ, but only by RPBE's"}, "reaction_energy_eV": {"rev-vdW-DF2": -2.64, "r²SCAN+rVV10": -2.81, "optB88-vdW": -2.49, "RPBE": -2.01, "range": "0.80 eV, 32% of their mean size (0.32 eV without RPBE)", "signs": "agree"}, "rates": {"about": "By transition-state theory, at kT/h over the highest in free energy of the top and the two sides, with no tunnelling, diffusion or count of equivalent paths. Where two fragments meet, a constant is per site, and is to be multiplied by both coverages. The adsorbate's atoms vibrate harmonically on a rigid slab, with imaginary modes and those under 50 cm⁻¹ raised to that, which understates the entropy of what is loosely bound.", "°C": [200, 300, 400], "forward": {"rev-vdW-DF2_zero_point_change_to_the_top_eV": -0.01, "rev-vdW-DF2_prefactor_over_the_top_at_300_°C_per_s": "1.3e+12", "log10_rate_constant_per_s": {"rev-vdW-DF2": [8.9, 9.5, 9.9], "r²SCAN+rVV10": [7.8, 8.5, 9.1], "optB88-vdW": [8.6, 9.2, 9.7], "RPBE": [4.4, 5.8, 6.7], "range": [4.5, 3.7, 3.2], "range_without_RPBE": [1.1, 1.0, 0.8]}}, "backward": {"rev-vdW-DF2_zero_point_change_to_the_top_eV": -0.01, "rev-vdW-DF2_prefactor_over_the_top_at_300_°C_per_s": "1.2e+12", "log10_rate_constant_per_s": {"rev-vdW-DF2": [-19.2, -13.7, -9.9], "r²SCAN+rVV10": [-22.2, -16.2, -12.0], "optB88-vdW": [-18.0, -12.7, -9.0], "RPBE": [-17.1, -12.0, -8.4], "range": [5.1, 4.2, 3.6], "range_without_RPBE": [4.2, 3.5, 3.0]}}, "from_the_gas": {"about": "Of an ideal gas that is trapped at every collision, and then either leaves or takes this step, on 15 sites a nm².", "collisions_per_site_and_s_at_10_Pa": [3600.0, 3300.0, 3000.0], "log10_chance_per_collision": {"rev-vdW-DF2": [0.0, 0.0, 0.0], "r²SCAN+rVV10": [0.0, 0.0, 0.0], "optB88-vdW": [0.0, 0.0, 0.0], "RPBE": [-12.2, -11.5, -10.9], "range": [12.2, 11.5, 10.9], "range_without_RPBE": [0.0, 0.0, 0.0]}}}, "in_rev-vdW-DF2": {"apart": {"cyclo[C(CH2CH3)(SiI3)CHCHCHCH]*": "C to 1 Ni (×4)", "cyclo[C(CH2CH3)(SiI2)CHCHCHCH]*": "Si to 2 Ni and 1 Si; I to 1 Ni; C to 1 Ni (×4)", "I*": "I to 2 Ni"}, "along_the_path": {"before": {"eV_against_the_top_on_the_structures_mesh": -0.09, "parting_Si9–I11_Å": 2.5, "bonded": "I to 1 Ni (×2); C to 1 Ni (×4)"}, "top": {"eV_against_the_top_on_the_structures_mesh": 0.0, "parting_Si9–I11_Å": 2.54, "bonded": "I to 1 Ni and 1 Si; I to 1 Ni; C to 1 Ni (×4)"}, "after": {"eV_against_the_top_on_the_structures_mesh": -2.97, "parting_Si9–I11_Å": 5.21, "bonded": "Si to 2 Ni and 1 Si; I to 2 Ni; I to 1 Ni and 1 Si; C to 1 Ni (×4)"}}, "at_the_top": {"bonds_to_the_slab_Å": {"I11–Ni(s)": [2.58], "I11–Si(s)": [3.11], "I12–Ni(s)": [2.54], "C13–Ni(s)": [2.13], "C15–Ni(s)": [2.07], "C17–Ni(s)": [2.05], "C19–Ni(s)": [2.08]}, "own_bonds_Å": {"C1–C5": 1.53, "C5–C8": 1.59, "C8–Si9": 1.95, "Si9–I10": 2.55, "Si9–I11": 2.54, "Si9–I12": 2.53, "C8–C13": 1.53, "C13–C15": 1.42, "C15–C17": 1.48, "C8–C19": 1.52, "C17–C19": 1.42}, "bader_charge_e": -0.14, "bader_charges_e": {"C1": 0.03, "C5": 0.03, "C8": -0.57, "Si9": 1.58, "I10": -0.42, "I11": -0.25, "I12": -0.29, "C13": -0.11, "C15": -0.12, "C17": -0.12, "C19": -0.12}, "work_function_eV": {"clean": 4.96, "with_it": 4.36}, "d_band_centre_of_the_bonded_atoms_when_clean_eV": -1.49, "largest_move_of_a_slab_atom_Å": 0.62, "wavenumbers_cm-1": "51i 22 32 42 55 59 74 89 106 108 133 153 156 176 210 239 296 298 374 376 390 402 405 568 584 721 751 759 772 779 812 858 880 908 959 970 997 1032 1046 1068 1120 1213 1290 1291 1303 1327 1357 1372 1415 1443 1452 2936 2957 2978 3015 3035 3036 3072 3083 3086", "structure_Å": "C1 0.00 0.00 4.65; H2 0.07 1.00 4.20; H3 -0.95 -0.45 4.35; H4 -0.02 0.13 5.74; C5 1.20 -0.88 4.31; H6 1.10 -1.83 4.86; H7 2.11 -0.39 4.70; C8 1.46 -1.24 2.79; Si9 3.05 -2.37 2.87; I10 3.95 -2.68 5.24; I11 5.09 -1.13 2.01; I12 2.53 -4.81 2.43; C13 1.53 0.09 2.04; H14 2.26 0.84 2.34; C15 0.20 0.41 1.67; H16 -0.21 1.42 1.65; C17 -0.64 -0.80 1.80; H18 -1.73 -0.76 1.89; C19 0.18 -1.87 2.24; H20 -0.23 -2.77 2.71; Si(s) 5.63 0.22 -0.74; Ni(s) 4.42 -1.72 -0.41; Ni(s) 3.02 -3.90 0.11; Ni(s) 1.30 0.24 -0.08; Ni(s) -0.10 -1.92 0.18"}}, "notes": ["cyclo[C(CH2CH3)(SiI3)CHCHCHCH]* is taken as it lands from the gas, with no full bond from its Si to the slab. A form with one may be much lower, and may be the one in which it lands on another face.", "Whatever has over nine atoms other than H is in a wider cell than the rest. Each energy is taken against its own cell's clean slab."], "run_times": ["a search for a fragment's poses with the learned potential PET-MAD (128 atoms): 2,049 s on 16 vCPUs (Intel Xeon).", "a search for a step's saddles with the learned potential PET-MAD (128 atoms): 2,151 s on 16 vCPUs (AMD EPYC).", "rev-vdW-DF2 search for a saddle and its ends in our DFT code, with the learned potential PET-MAD choosing the steps, 2 runs (128 atoms): 2,398 to 4,117 s each on 16 vCPUs (Intel Xeon).", "rev-vdW-DF2 relaxation of a slab in our DFT code (108 atoms): 70 s on 16 vCPUs (AMD EPYC).", "rev-vdW-DF2 single point on a slab in our DFT code, with a search for lower electronic states, 3 runs (108 to 128 atoms): 65 to 778 s each on 16 vCPUs (AMD EPYC, Intel Xeon).", "r²SCAN+rVV10 single point on a slab in our DFT code, with a search for lower electronic states, 2 runs (108 to 128 atoms): 272 to 1,413 s each on 16 vCPUs (AMD EPYC, Intel Xeon).", "optB88-vdW single point on a slab in our DFT code, with a search for lower electronic states, 2 runs (108 to 128 atoms): 74 to 76 s each on 16 vCPUs (AMD EPYC).", "RPBE single point on a slab in our DFT code, with a search for lower electronic states, 2 runs (108 to 128 atoms): 52 to 70 s each on 16 vCPUs (AMD EPYC).", "searches for saddles and their ends with a learned potential, and not DFT (128 atoms): 11 s on one shared H100.", "rev-vdW-DF2 force constants of an adsorbate by finite differences in our DFT code, 4 runs (128 atoms): 1,138 to 1,555 s each on 16 vCPUs (AMD EPYC, Intel Xeon)."]}